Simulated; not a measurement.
{"formula": "BeCdGe2P4", "space_group": "I-4", "property": "second-order optical susceptibility", "method": {"name": "r²SCAN perturbation theory to third order, for the electrons at low frequency with the ions held", "program": "The DFT code, with our own scripts for the figures over directions", "known_error": "In our tests on CdTe, ZnGeP₂, GaAs and ZnO, whose gaps in r²SCAN are under 1.5 eV, the largest entries were 1.2, 1.2, 1.35 and 3.2 times those measured with infrared light (ZnO's by Zu et al., arXiv:2304.14532), and a smaller entry was far rougher."}, "notes": ["The response has local fields but no excitons, and keeps r²SCAN's own gap, which is about 1.4 eV on its k-mesh, though a mesh can miss the band edges.", "d is half of χ⁽²⁾, in Voigt's notation with x, y and z along a, b and c. Symmetry, and Kleinman's at low frequency, gives the entries that aren't listed, and all change sign in the inverted crystal.", "A powder's d is Kurtz and Perry's root mean square over orientations, which ignores phase matching. The largest d is a size, without its sign.", "The remaining notes are on the crystal's structure and ground state.", "The gap in r²SCAN is typically 20 to 30% too narrow, by our tests."], "structure": {"cell": {"a": 5.444, "c": 10.735}, "sites": [["Be", "2a", 0, 0, 0], ["Cd", "2c", 0, 0.5, 0.25], ["Ge", "2b", 0, 0, 0.5], ["Ge", "2d", 0, 0.5, 0.75], ["P", "8g", 0.2247, 0.2538, 0.8854]], "relaxed_in": "r²SCAN", "starting_structure": "a calculated one from the Open Quantum Materials Database"}, "values": {"powder_d_pm_per_V": 60.1, "largest_d_with_pump_and_harmonic_polarised_alike_pm_per_V": 82.1, "light_polarised_for_that_d": "at θ = 55° from z and φ = 39° from x", "d_pm_per_V": {"d14": -69.8, "d31": -13.6}, "refractive_indices_for_light_polarised": {"across c": 3.203, "along c": 3.263}, "miller_ratio_pm_per_V": 0.073}, "ground_state": {"method": "r²SCAN", "program": "dft", "energy_above_hull_meV_per_atom": 44, "magnetic_order": "none"}, "notes_on_the_results": {"notes": ["Miller's ratio is the powder's d over the cube of the mean linear susceptibility. The run bounds its own numerical error at 0.03 pm/V in an entry of d."]}, "run_times": {"this_property": ["r²SCAN DFPT Raman tensors and χ⁽²⁾ with their ground state (8 atoms, 5×5×5 k-mesh, 7×7×7 k-mesh for the density and further k-points of its own for the field's response): 3.7 min on 16 vCPUs (AMD EPYC)."]}}